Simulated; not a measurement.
{"fragment": "W(CH3)", "formula": "WCH3", "covered_by": "CH*, 6 in the cell, or 4.8 a nm²", "face": "tetragonal WSi₂(112)", "about": "Part of a network of reactions for the thermal atomic layer deposition of WSi2 on itself. The slab was cut from the crystal at rev-vdW-DF2's lattice (a = 3.226, c = 7.858 Å), and is 8.4 Å thick, with its lowest 57% of atoms held and Si outermost. In rev-vdW-DF2 it had the lowest surface energy of 19 endings of 9 low-index faces that aren't polar, each in its smallest cell, at chemical potentials midway between those of the film's equilibria with its two neighbouring solids. In rev-vdW-DF2's tests of this slab with Cl, CO and an adatom, a finer k-mesh than the energies' moved an energy of adsorption by up to 0.005 eV (0.3%), a wider cell (where the site was the same) by 0.04 eV (2.4%), and more held layers by 0.09 eV (5.5%), where the percentages are of those energies' mean size. Its outer atoms shift off their symmetric places, in patterns that lie within 0.02 eV a cell of one another. The film is taken to be this form of the crystal, though it may grow in another, or be amorphous.", "method": "Plane-wave PAW DFT in our DFT code. rev-vdW-DF2 made the structures and vibrations, from starts that learned potentials proposed, and r²SCAN+rVV10, optB88-vdW and RPBE are single points on those structures. optB88-vdW is close kin to rev-vdW-DF2, so their agreement shows little. RPBE has no dispersion, so it binds large fragments too weakly, to the slab and to each other. A star marks what is adsorbed. Energies are electronic, with no zero-point energy unless they say so. PET-MAD ran with D3 dispersion. The slab is W24Si60, with its lowest 48 atoms held, in a cell of 1.24 nm² by 25 Å, with a dipole correction. Its k-mesh is 2×2 shifted for structures and 3×3 for energies, which are extrapolated from a Gaussian smearing of 0.2 eV. Each energy had a search for lower electronic states. rev-vdW-DF2's also tested for a magnet, and the other methods have spin only where it found one. In a bond or a structure the slab's atoms are marked (s) and the layer's (l), and z is from the slab's highest atom under the layer alone. Atoms count as bonded within 1.22 times the sum of their covalent radii plus 0.1 Å, and hollows of different stacking aren't told apart. Wavenumbers are with the slab held still, so by the reduced mass the stretch of a bond to one of its atoms is too low, by up to about half where that atom is much the lighter. The layer is held still too, so the stretch of a heavy atom's bond to one of its light atoms can be several times too low. The layer's copies are spectators, and whatever the equation names is added to them. Every structure has that same count, which stay whole on the slab but are arranged anew, and its energy is taken against the layer alone, as its own search arranged it, which needn't be the lowest way. What is added can squeeze the spectators into the rest of a small cell, which can cost more than on a wide face at this coverage. Only a metal atom that is added, bare or in a complex, may bond to spectators, and not if one of its ligands is their like. Any other bond to one counts as another species, and so as another step. Whether such a layer would form, or last at a process's temperature, isn't tested here.", "the_layer_alone_in_rev-vdW-DF2": {"copies_by_their_bonds": {"C to 2 Si and 1 W": 4, "C to 3 Si": 2}, "it_rebuilds_the_face": "It moves atoms of the slab by up to about 1.0 Å."}, "known_errors": ["Against 9 binding energies of H, O and small molecules on Ru, Rh and Ir, derived from measurements, the mean absolute error was 0.33 eV (29% of the mean size) in rev-vdW-DF2, 0.49 (43%) in r²SCAN+rVV10, 0.33 (29%) in optB88-vdW and 0.29 (25%) in RPBE. In rev-vdW-DF2, all of them were too strong. RPBE's error is mostly that of NH₃ and two alkanes, which it binds too weakly or not at all. In rev-vdW-DF2, 7 differences between them of over 0.2 eV (0.61 on average) were 25% off, and 100% had the right sign. So rev-vdW-DF2 missed our pass mark (0.2 eV and 25%, with differences under 50% off and 85% right in sign). Trends between faces are barely tested. No measured case had a halogen, a precursor or a large ligand, or was on Mo or a compound.", "In all 26 whole reactions that were checked against tabulated enthalpies (of metal halides, carbonyls and RuO₄), all four methods put the way from the gaseous precursor to the film too far uphill, by a mean 1.6 to 1.9 eV a molecule (47% to 57% of the mean size). Their spread doesn't show this error, and how it's shared among the steps is unknown.", "That check is of clean faces. Among spectators only two values were checked, water's binding among O on Ru and CO's barrier to burning among O on Rh (with 0.44 of a layer, against the measured 0.5), and the mean absolute error was 0.18 eV (20% of the mean size) in rev-vdW-DF2, 0.33 (37%) in r²SCAN+rVV10, 0.18 (21%) in optB88-vdW and 0.27 (30%) in RPBE. These are too few for a pass.", "A lower arrangement may exist. A fragment that is no step's reactant has seldom had such a start.", "Of 161 random states and tops on covered faces, a search twice as long from another seed found one lower by over 0.1 eV for 29 (18%), by 1.12 eV at most, and only a higher one for 25. It found one for 1 of the 2 that had none.", "In 14 random cases with no spin in the narrower cells, VASP's r²SCAN+rVV10 gave the saddles' heights over their two ends within 0.008 eV of this program's on average (1.0% of their mean size), and 0.04 eV at worst."], "search": "The learned potential PET-MAD relaxed 124 starts, and then 64 changes to the lowest. Some were set aside, as it broke up (2 starts); two spectators came within bonding distance (2 starts); one of the slab's atoms left its site (2 starts); a spectator broke up (1 start). Another learned potential relaxed the lowest again. DFT relaxed 2 of the proposed structures.", "reaction": "W(solid) + CH4(g) → W(CH3)* + 0.5 H2(g)", "its_energy_eV": {"covered": {"rev-vdW-DF2": 0.87, "r²SCAN+rVV10": 0.86, "optB88-vdW": 0.81, "RPBE": 1.07, "range": "0.26 eV, 29% of their mean size (0.06 eV without RPBE)", "signs": "agree"}, "clean": {"rev-vdW-DF2": 0.99, "r²SCAN+rVV10": 0.96, "optB88-vdW": 0.95, "RPBE": 1.05}}, "rise_from_the_clean_face_eV": {"rev-vdW-DF2": -0.12, "r²SCAN+rVV10": -0.1, "optB88-vdW": -0.14, "RPBE": 0.02, "range": "0.16 eV, of values near zero (0.04 eV without RPBE)", "signs": "too near zero to tell"}, "in_rev-vdW-DF2": {"bonded": "W to 5 Si and 2 W", "bonded_on_the_clean_face": "W to 5 Si and 2 W", "bonds_to_the_slab_Å": {"W1–Si(s)": [2.44, 2.46, 2.5, 2.62, 2.67], "W1–W(s)": [3.19, 3.27]}, "own_bonds_Å": {"W1–C2": 2.12, "C2–H3": 1.11, "C2–H4": 1.1, "C2–H5": 1.11}, "bader_charge_e": 0.09, "bader_charges_e": {"W1": 0.52, "C2": -0.47, "H3": 0.0, "H4": 0.02, "H5": 0.01}, "work_function_eV": {"the_layer_alone": 4.04, "with_it": 4.15}, "wavenumbers_cm-1": "67 84 130 133 155 161 375 408 527 1116 1337 1351 2871 2942 2995", "to_the_nearest_spectators_Å": ["W1–C(l) 3.79", "W1–C(l) 4.01", "W1–C(l) 4.04"], "structure_Å": "W1 0.00 0.00 0.45; C2 0.07 -0.10 2.56; H3 -0.23 0.91 2.92; H4 -0.59 -0.84 3.04; H5 1.11 -0.29 2.91; Si(s) -0.02 0.05 -2.22; W(s) 2.35 -0.70 -1.59; W(s) -0.78 2.44 -1.58; Si(s) 1.52 1.63 -0.68; Si(s) -1.63 -1.57 -0.87; Si(s) 0.70 -2.21 -0.32; Si(s) -2.22 0.83 -0.20; C(l) 3.73 -0.62 0.19; C(l) -0.78 3.92 0.22; C(l) -3.99 0.59 0.20"}, "notes_on_the_results": {"doubts": ["W(CH3)*, with the layer, moves an atom of the slab by about 0.96 Å, so it doesn't simply lie on the face as that was cut."]}, "run_times": ["a search for a fragment's layers with the learned potential PET-MAD (120 atoms): 2,412 s on 16 vCPUs (AMD EPYC).", "anneals by molecular dynamics, and relaxations with a learned potential, and not DFT (96 atoms): 103 s on one shared H100.", "relaxations with a learned potential, and not DFT, 2 runs (96 to 101 atoms): 1 to 2 s each on one shared H100.", "rev-vdW-DF2 relaxation of a slab in our DFT code, 7 runs (96 to 101 atoms): 50 to 388 s each on 16 vCPUs (AMD EPYC, Intel Xeon).", "rev-vdW-DF2 single point on a slab in our DFT code, with a search for lower electronic states, 3 runs (96 to 101 atoms): 31 to 376 s each on 16 vCPUs (AMD EPYC, Intel Xeon).", "a search for a fragment's poses with the learned potential PET-MAD (89 atoms): 233 s on 16 vCPUs (AMD EPYC).", "a search for a fragment's poses among spectators with the learned potential PET-MAD (101 atoms): 769 s on 16 vCPUs (Intel Xeon).", "r²SCAN+rVV10 single point on a slab in our DFT code, with a search for lower electronic states, 2 runs (96 to 101 atoms): 144 to 149 s each on 16 vCPUs (AMD EPYC).", "optB88-vdW single point on a slab in our DFT code, with a search for lower electronic states, 2 runs (96 to 101 atoms): 61 to 108 s each on 16 vCPUs (AMD EPYC, Intel Xeon).", "RPBE single point on a slab in our DFT code, with a search for lower electronic states, 2 runs (96 to 101 atoms): 37 to 56 s each on 16 vCPUs (AMD EPYC).", "rev-vdW-DF2 force constants of an adsorbate by finite differences in our DFT code (101 atoms): 1,222 s on 16 vCPUs (Intel Xeon)."]}